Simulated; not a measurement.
{"series": "interstitial H in a stack of Si₀.₇₅Ge₀.₂₅ on Si(001), by its depth at interface 1, the (001) interface of Si₀.₇₅Ge₀.₂₅ under Si", "what_changes": "its depth, and with it the local bonds and strain, and the potential of any built-in field, which in a glass is an accident of this small cell", "about": "These values are gathered from the members' own records, and the series may have further members that aren't given here. A pair of members is compared in the methods that have both. The methods disagree on it if two put it in opposite orders, each by more than any stated margin, and it's otherwise too close to tell if one is within that margin. Signs are counted likewise. A percentage is null where the mean size is within the margin. Agreement between methods doesn't show that they're right.", "quantities": [{"quantity": "the formation energy of charge −1, in eV, with atoms exchanged with their elements and the Fermi level at the valence edge of Si₀.₇₅Ge₀.₂₅", "methods_and_checks": ["Plane-wave PAW DFT, with waves that fade out about a cutoff of 510 eV and end at 561, the one k-point (¼, ¼, ¼) and 0.01 eV of Gaussian smearing. The meta-GGA r²SCAN and the screened hybrid HSE06 each relaxed all the atoms, at a fixed lattice. Each cell is a periodic stack of 200 to 350 atoms or so, and a charge's images are corrected for in a model of layered dielectrics. Each charge has the lowest form that a search found near that site with the charge kept at the defect. Where a level lies outside the stack's gap, one of its charges is only metastable, and may lie several eV over a form that gives its carrier to the bands. A layer's band edges are calculated apart, in the same functional on a k-mesh, and lined up by the potential at its inner atoms. They are the bulk material's, and lack a thin layer's confinement, though a monolayer's are those of the lone sheet. A crystal's have r²SCAN's shift from spin–orbit coupling, which nothing else has, and a glass's lie in the tails of its bands. Against 10 measured levels of dangling bonds at Si and SiC under SiO₂, HSE06 was 0.58 eV off on average (28% of the gap). That failed our check, as it did no better between like cases than predicting no change. On Si its +1/0 levels were on average 0.31 eV too low (28%), and its 0/−1 levels 0.13 eV too high (12%). On SiC those of a C adatom over a second-layer C, which may not be the measured centre, were 2.01 eV too high (62%). Against 46 measured levels of main-group defects in bulk crystals, placed in the middle of such stacks' channels, HSE06 gave a value for 43, and was 0.13 eV off on average (7% of the gap). That missed our marks, but beat predicting no change between like cases. Against 24 measured levels of transition metals placed likewise, HSE06 was 0.18 eV off on average (13% of the gap). That passed our check. Against 7 measured valence offsets of heterojunctions, HSE06 was 0.12 eV off on average (23% of their size). That missed our marks, but beat predicting no change between like cases. HSE06's isotropic hyperfine couplings were a median of 22% from 9 measured ones. That missed our marks, but beat predicting no change between like cases."], "members": [{"member": "7.8 Å into the Si₀.₇₅Ge₀.₂₅ from interface 2, the (001) interface of Si under Si₀.₇₅Ge₀.₂₅ (started beside Si66)", "HSE06": 2.02, "HISS": 2.36, "r²SCAN": 1.79}, {"member": "3.6 Å into the Si₀.₇₅Ge₀.₂₅ from interface 1, the (001) interface of Si₀.₇₅Ge₀.₂₅ under Si (started beside Si97)", "note": "In charge +1 the atoms ended in different forms in HSE06 and r²SCAN, so part of their difference is one of structure.", "HSE06": 2.03, "HISS": 2.37, "r²SCAN": 1.78}, {"member": "2.3 Å into the Si₀.₇₅Ge₀.₂₅ from interface 1, the (001) interface of Si₀.₇₅Ge₀.₂₅ under Si (started beside Si117)", "note": "In charge +1 the atoms ended in different forms in HSE06 and r²SCAN, so part of their difference is one of structure.", "HSE06": 2.14, "HISS": 2.49, "r²SCAN": 1.91}, {"member": "1.9 Å into the Si from interface 1, the (001) interface of Si₀.₇₅Ge₀.₂₅ under Si (started beside Si125)", "HSE06": 2.15, "HISS": 2.5, "r²SCAN": 1.91}, {"member": "4.6 Å into the Si from interface 1, the (001) interface of Si₀.₇₅Ge₀.₂₅ under Si (started beside Si145)", "HSE06": 2.17, "HISS": 2.51, "r²SCAN": 1.93}, {"member": "7.3 Å into the Si from interface 1, the (001) interface of Si₀.₇₅Ge₀.₂₅ under Si (started beside Si180)", "HSE06": 2.17, "HISS": 2.51, "r²SCAN": 1.93}], "agreement": {"margin": 0.05, "all methods": {"on_each_member's_sign": {"agree": 6, "disagree": 0}, "on_each_pair's_order": {"agree": 8, "disagree": 0, "too_close_to_tell": 7}}, "HISS against HSE06": {"on_each_member's_sign": {"agree": 6, "disagree": 0}, "on_each_pair's_order": {"agree": 8, "disagree": 0, "too_close_to_tell": 7}, "mean_difference": 0.343, "mean_absolute_difference_as_percent_of_the_mean_size": 16.2, "mean_absolute_difference_in_changes_between_members_as_percent_of_their_mean_size": 6.8}, "r²SCAN against HSE06": {"on_each_member's_sign": {"agree": 6, "disagree": 0}, "on_each_pair's_order": {"agree": 8, "disagree": 0, "too_close_to_tell": 7}, "mean_difference": -0.238, "mean_absolute_difference_as_percent_of_the_mean_size": 11.3, "mean_absolute_difference_in_changes_between_members_as_percent_of_their_mean_size": 11.0}}}, {"quantity": "the level 0/−1, in eV over the valence edge of Si₀.₇₅Ge₀.₂₅", "methods_and_checks": ["Plane-wave PAW DFT, with waves that fade out about a cutoff of 510 eV and end at 561, the one k-point (¼, ¼, ¼) and 0.01 eV of Gaussian smearing. The meta-GGA r²SCAN and the screened hybrid HSE06 each relaxed all the atoms, at a fixed lattice. Each cell is a periodic stack of 200 to 350 atoms or so, and a charge's images are corrected for in a model of layered dielectrics. Each charge has the lowest form that a search found near that site with the charge kept at the defect. Where a level lies outside the stack's gap, one of its charges is only metastable, and may lie several eV over a form that gives its carrier to the bands. A layer's band edges are calculated apart, in the same functional on a k-mesh, and lined up by the potential at its inner atoms. They are the bulk material's, and lack a thin layer's confinement, though a monolayer's are those of the lone sheet. A crystal's have r²SCAN's shift from spin–orbit coupling, which nothing else has, and a glass's lie in the tails of its bands. Against 10 measured levels of dangling bonds at Si and SiC under SiO₂, HSE06 was 0.58 eV off on average (28% of the gap). That failed our check, as it did no better between like cases than predicting no change. On Si its +1/0 levels were on average 0.31 eV too low (28%), and its 0/−1 levels 0.13 eV too high (12%). On SiC those of a C adatom over a second-layer C, which may not be the measured centre, were 2.01 eV too high (62%). Against 46 measured levels of main-group defects in bulk crystals, placed in the middle of such stacks' channels, HSE06 gave a value for 43, and was 0.13 eV off on average (7% of the gap). That missed our marks, but beat predicting no change between like cases. Against 24 measured levels of transition metals placed likewise, HSE06 was 0.18 eV off on average (13% of the gap). That passed our check. Against 7 measured valence offsets of heterojunctions, HSE06 was 0.12 eV off on average (23% of their size). That missed our marks, but beat predicting no change between like cases. HSE06's isotropic hyperfine couplings were a median of 22% from 9 measured ones. That missed our marks, but beat predicting no change between like cases."], "members": [{"member": "in charge 0, 8.3 Å into the Si₀.₇₅Ge₀.₂₅ from interface 1, the (001) interface of Si₀.₇₅Ge₀.₂₅ under Si; in charge −1, 7.8 Å into the Si₀.₇₅Ge₀.₂₅ from interface 2, the (001) interface of Si under Si₀.₇₅Ge₀.₂₅ (started beside Si66)", "note": "In HSE06 these two charges are never the lowest together.", "HSE06": 0.22, "HISS": 0.47, "TASK": 0.14, "r²SCAN": 0.09}, {"member": "in charge 0, 4.1 Å into the Si₀.₇₅Ge₀.₂₅ from interface 1, the (001) interface of Si₀.₇₅Ge₀.₂₅ under Si; in charge −1, 3.6 Å into the Si₀.₇₅Ge₀.₂₅ from interface 1, the (001) interface of Si₀.₇₅Ge₀.₂₅ under Si (started beside Si97)", "note": "In HSE06 these two charges are never the lowest together. In charge +1 the atoms ended in different forms in HSE06 and r²SCAN, so part of their difference is one of structure.", "HSE06": 0.26, "HISS": 0.52, "TASK": 0.16, "r²SCAN": 0.12}, {"member": "in charge 0, 1.3 Å into the Si₀.₇₅Ge₀.₂₅ from interface 1, the (001) interface of Si₀.₇₅Ge₀.₂₅ under Si; in charge −1, 2.3 Å into the Si₀.₇₅Ge₀.₂₅ from interface 1, the (001) interface of Si₀.₇₅Ge₀.₂₅ under Si (started beside Si117)", "note": "In HSE06 these two charges are never the lowest together. In charge +1 the atoms ended in different forms in HSE06 and r²SCAN, so part of their difference is one of structure.", "HSE06": 0.34, "HISS": 0.59, "TASK": 0.3, "r²SCAN": 0.21}, {"member": "in charge 0, 1.3 Å into the Si from interface 1, the (001) interface of Si₀.₇₅Ge₀.₂₅ under Si; in charge −1, 1.9 Å into the Si from interface 1, the (001) interface of Si₀.₇₅Ge₀.₂₅ under Si (started beside Si125)", "note": "In HSE06 these two charges are never the lowest together.", "HSE06": 0.37, "HISS": 0.64, "TASK": 0.33, "r²SCAN": 0.24}, {"member": "in charge 0, 4.1 Å into the Si from interface 1, the (001) interface of Si₀.₇₅Ge₀.₂₅ under Si; in charge −1, 4.6 Å into the Si from interface 1, the (001) interface of Si₀.₇₅Ge₀.₂₅ under Si (started beside Si145)", "note": "In HSE06 these two charges are never the lowest together.", "HSE06": 0.39, "HISS": 0.65, "TASK": 0.33, "r²SCAN": 0.26}, {"member": "in charge 0, 6.8 Å into the Si from interface 1, the (001) interface of Si₀.₇₅Ge₀.₂₅ under Si; in charge −1, 7.3 Å into the Si from interface 1, the (001) interface of Si₀.₇₅Ge₀.₂₅ under Si (started beside Si180)", "note": "In HSE06 these two charges are never the lowest together.", "HSE06": 0.37, "HISS": 0.64, "TASK": 0.32, "r²SCAN": 0.24}], "agreement": {"margin": 0.05, "HISS against HSE06": {"on_each_member's_sign": {"agree": 6, "disagree": 0}, "on_each_pair's_order": {"agree": 8, "disagree": 0, "too_close_to_tell": 7}, "mean_difference": 0.26, "mean_absolute_difference_as_percent_of_the_mean_size": 80.0, "mean_absolute_difference_in_changes_between_members_as_percent_of_their_mean_size": 13.2}, "TASK against HSE06": {"on_each_member's_sign": {"agree": 6, "disagree": 0}, "on_each_pair's_order": {"agree": 8, "disagree": 0, "too_close_to_tell": 7}, "mean_difference": -0.0617, "mean_absolute_difference_as_percent_of_the_mean_size": 19.0, "mean_absolute_difference_in_changes_between_members_as_percent_of_their_mean_size": 35.5}, "r²SCAN against HSE06": {"on_each_member's_sign": {"agree": 6, "disagree": 0}, "on_each_pair's_order": {"agree": 8, "disagree": 0, "too_close_to_tell": 7}, "mean_difference": -0.132, "mean_absolute_difference_as_percent_of_the_mean_size": 40.5, "mean_absolute_difference_in_changes_between_members_as_percent_of_their_mean_size": 4.1}}}, {"quantity": "the level +1/−1, in eV over the valence edge of Si₀.₇₅Ge₀.₂₅", "methods_and_checks": ["Plane-wave PAW DFT, with waves that fade out about a cutoff of 510 eV and end at 561, the one k-point (¼, ¼, ¼) and 0.01 eV of Gaussian smearing. The meta-GGA r²SCAN and the screened hybrid HSE06 each relaxed all the atoms, at a fixed lattice. Each cell is a periodic stack of 200 to 350 atoms or so, and a charge's images are corrected for in a model of layered dielectrics. Each charge has the lowest form that a search found near that site with the charge kept at the defect. Where a level lies outside the stack's gap, one of its charges is only metastable, and may lie several eV over a form that gives its carrier to the bands. A layer's band edges are calculated apart, in the same functional on a k-mesh, and lined up by the potential at its inner atoms. They are the bulk material's, and lack a thin layer's confinement, though a monolayer's are those of the lone sheet. A crystal's have r²SCAN's shift from spin–orbit coupling, which nothing else has, and a glass's lie in the tails of its bands. Against 10 measured levels of dangling bonds at Si and SiC under SiO₂, HSE06 was 0.58 eV off on average (28% of the gap). That failed our check, as it did no better between like cases than predicting no change. On Si its +1/0 levels were on average 0.31 eV too low (28%), and its 0/−1 levels 0.13 eV too high (12%). On SiC those of a C adatom over a second-layer C, which may not be the measured centre, were 2.01 eV too high (62%). Against 46 measured levels of main-group defects in bulk crystals, placed in the middle of such stacks' channels, HSE06 gave a value for 43, and was 0.13 eV off on average (7% of the gap). That missed our marks, but beat predicting no change between like cases. Against 24 measured levels of transition metals placed likewise, HSE06 was 0.18 eV off on average (13% of the gap). That passed our check. Against 7 measured valence offsets of heterojunctions, HSE06 was 0.12 eV off on average (23% of their size). That missed our marks, but beat predicting no change between like cases. HSE06's isotropic hyperfine couplings were a median of 22% from 9 measured ones. That missed our marks, but beat predicting no change between like cases."], "members": [{"member": "in charge +1, 8.3 Å into the Si₀.₇₅Ge₀.₂₅ from interface 1, the (001) interface of Si₀.₇₅Ge₀.₂₅ under Si; in charge −1, 7.8 Å into the Si₀.₇₅Ge₀.₂₅ from interface 2, the (001) interface of Si under Si₀.₇₅Ge₀.₂₅ (started beside Si66)", "HSE06": 0.46, "HISS": 0.71, "TASK": 0.34, "r²SCAN": 0.25}, {"member": "in charge +1, 4.3 Å into the Si₀.₇₅Ge₀.₂₅ from interface 1, the (001) interface of Si₀.₇₅Ge₀.₂₅ under Si; in charge −1, 3.6 Å into the Si₀.₇₅Ge₀.₂₅ from interface 1, the (001) interface of Si₀.₇₅Ge₀.₂₅ under Si (started beside Si97)", "note": "In charge +1 the atoms ended in different forms in HSE06 and r²SCAN, so part of their difference is one of structure.", "HSE06": 0.46, "HISS": 0.71, "TASK": 0.33, "r²SCAN": 0.25}, {"member": "in charge +1, 2.7 Å into the Si₀.₇₅Ge₀.₂₅ from interface 1, the (001) interface of Si₀.₇₅Ge₀.₂₅ under Si; in charge −1, 2.3 Å into the Si₀.₇₅Ge₀.₂₅ from interface 1, the (001) interface of Si₀.₇₅Ge₀.₂₅ under Si (started beside Si117)", "note": "In charge +1 the atoms ended in different forms in HSE06 and r²SCAN, so part of their difference is one of structure.", "HSE06": 0.51, "HISS": 0.77, "TASK": 0.41, "r²SCAN": 0.3}, {"member": "in charge +1, 1.3 Å into the Si from interface 1, the (001) interface of Si₀.₇₅Ge₀.₂₅ under Si; in charge −1, 1.9 Å into the Si from interface 1, the (001) interface of Si₀.₇₅Ge₀.₂₅ under Si (started beside Si125)", "HSE06": 0.52, "HISS": 0.77, "TASK": 0.4, "r²SCAN": 0.31}, {"member": "in charge +1, 2.7 Å into the Si from interface 1, the (001) interface of Si₀.₇₅Ge₀.₂₅ under Si; in charge −1, 4.6 Å into the Si from interface 1, the (001) interface of Si₀.₇₅Ge₀.₂₅ under Si (started beside Si145)", "HSE06": 0.52, "HISS": 0.77, "TASK": 0.4, "r²SCAN": 0.31}, {"member": "in charge +1, 6.8 Å into the Si from interface 1, the (001) interface of Si₀.₇₅Ge₀.₂₅ under Si; in charge −1, 7.3 Å into the Si from interface 1, the (001) interface of Si₀.₇₅Ge₀.₂₅ under Si (started beside Si180)", "HSE06": 0.52, "HISS": 0.77, "TASK": 0.4, "r²SCAN": 0.3}], "agreement": {"margin": 0.05, "HISS against HSE06": {"on_each_member's_sign": {"agree": 6, "disagree": 0}, "on_each_pair's_order": {"agree": 6, "disagree": 0, "too_close_to_tell": 9}, "mean_difference": 0.252, "mean_absolute_difference_as_percent_of_the_mean_size": 50.5, "mean_absolute_difference_in_changes_between_members_as_percent_of_their_mean_size": null}, "TASK against HSE06": {"on_each_member's_sign": {"agree": 6, "disagree": 0}, "on_each_pair's_order": {"agree": 6, "disagree": 0, "too_close_to_tell": 9}, "mean_difference": -0.118, "mean_absolute_difference_as_percent_of_the_mean_size": 23.7, "mean_absolute_difference_in_changes_between_members_as_percent_of_their_mean_size": null}, "r²SCAN against HSE06": {"on_each_member's_sign": {"agree": 6, "disagree": 0}, "on_each_pair's_order": {"agree": 4, "disagree": 0, "too_close_to_tell": 11}, "mean_difference": -0.212, "mean_absolute_difference_as_percent_of_the_mean_size": 42.5, "mean_absolute_difference_in_changes_between_members_as_percent_of_their_mean_size": null}}}, {"quantity": "the formation energy of charge 0, in eV, with atoms exchanged with their elements", "methods_and_checks": ["Plane-wave PAW DFT, with waves that fade out about a cutoff of 510 eV and end at 561, the one k-point (¼, ¼, ¼) and 0.01 eV of Gaussian smearing. The meta-GGA r²SCAN and the screened hybrid HSE06 each relaxed all the atoms, at a fixed lattice. Each cell is a periodic stack of 200 to 350 atoms or so, and a charge's images are corrected for in a model of layered dielectrics. Each charge has the lowest form that a search found near that site with the charge kept at the defect. Where a level lies outside the stack's gap, one of its charges is only metastable, and may lie several eV over a form that gives its carrier to the bands. A layer's band edges are calculated apart, in the same functional on a k-mesh, and lined up by the potential at its inner atoms. They are the bulk material's, and lack a thin layer's confinement, though a monolayer's are those of the lone sheet. A crystal's have r²SCAN's shift from spin–orbit coupling, which nothing else has, and a glass's lie in the tails of its bands. Against 10 measured levels of dangling bonds at Si and SiC under SiO₂, HSE06 was 0.58 eV off on average (28% of the gap). That failed our check, as it did no better between like cases than predicting no change. On Si its +1/0 levels were on average 0.31 eV too low (28%), and its 0/−1 levels 0.13 eV too high (12%). On SiC those of a C adatom over a second-layer C, which may not be the measured centre, were 2.01 eV too high (62%). Against 46 measured levels of main-group defects in bulk crystals, placed in the middle of such stacks' channels, HSE06 gave a value for 43, and was 0.13 eV off on average (7% of the gap). That missed our marks, but beat predicting no change between like cases. Against 24 measured levels of transition metals placed likewise, HSE06 was 0.18 eV off on average (13% of the gap). That passed our check. Against 7 measured valence offsets of heterojunctions, HSE06 was 0.12 eV off on average (23% of their size). That missed our marks, but beat predicting no change between like cases. HSE06's isotropic hyperfine couplings were a median of 22% from 9 measured ones. That missed our marks, but beat predicting no change between like cases."], "members": [{"member": "8.3 Å into the Si₀.₇₅Ge₀.₂₅ from interface 1, the (001) interface of Si₀.₇₅Ge₀.₂₅ under Si (started beside Si66)", "HSE06": 1.81, "HISS": 1.89, "r²SCAN": 1.7}, {"member": "4.1 Å into the Si₀.₇₅Ge₀.₂₅ from interface 1, the (001) interface of Si₀.₇₅Ge₀.₂₅ under Si (started beside Si97)", "note": "In charge +1 the atoms ended in different forms in HSE06 and r²SCAN, so part of their difference is one of structure.", "HSE06": 1.77, "HISS": 1.85, "r²SCAN": 1.67}, {"member": "1.3 Å into the Si₀.₇₅Ge₀.₂₅ from interface 1, the (001) interface of Si₀.₇₅Ge₀.₂₅ under Si (started beside Si117)", "note": "In charge +1 the atoms ended in different forms in HSE06 and r²SCAN, so part of their difference is one of structure.", "HSE06": 1.81, "HISS": 1.9, "r²SCAN": 1.7}, {"member": "1.3 Å into the Si from interface 1, the (001) interface of Si₀.₇₅Ge₀.₂₅ under Si (started beside Si125)", "HSE06": 1.78, "HISS": 1.85, "r²SCAN": 1.67}, {"member": "4.1 Å into the Si from interface 1, the (001) interface of Si₀.₇₅Ge₀.₂₅ under Si (started beside Si145)", "HSE06": 1.78, "HISS": 1.86, "r²SCAN": 1.67}, {"member": "6.8 Å into the Si from interface 1, the (001) interface of Si₀.₇₅Ge₀.₂₅ under Si (started beside Si180)", "HSE06": 1.79, "HISS": 1.88, "r²SCAN": 1.68}], "agreement": {"margin": 0.05, "all methods": {"on_each_member's_sign": {"agree": 6, "disagree": 0}, "on_each_pair's_order": {"agree": 0, "disagree": 0, "too_close_to_tell": 15}}, "HISS against HSE06": {"on_each_member's_sign": {"agree": 6, "disagree": 0}, "on_each_pair's_order": {"agree": 0, "disagree": 0, "too_close_to_tell": 15}, "mean_difference": 0.0817, "mean_absolute_difference_as_percent_of_the_mean_size": 4.6, "mean_absolute_difference_in_changes_between_members_as_percent_of_their_mean_size": null}, "r²SCAN against HSE06": {"on_each_member's_sign": {"agree": 6, "disagree": 0}, "on_each_pair's_order": {"agree": 0, "disagree": 0, "too_close_to_tell": 15}, "mean_difference": -0.108, "mean_absolute_difference_as_percent_of_the_mean_size": 6.1, "mean_absolute_difference_in_changes_between_members_as_percent_of_their_mean_size": null}}}, {"quantity": "the level +1/0, in eV over the valence edge of Si₀.₇₅Ge₀.₂₅", "methods_and_checks": ["Plane-wave PAW DFT, with waves that fade out about a cutoff of 510 eV and end at 561, the one k-point (¼, ¼, ¼) and 0.01 eV of Gaussian smearing. The meta-GGA r²SCAN and the screened hybrid HSE06 each relaxed all the atoms, at a fixed lattice. Each cell is a periodic stack of 200 to 350 atoms or so, and a charge's images are corrected for in a model of layered dielectrics. Each charge has the lowest form that a search found near that site with the charge kept at the defect. Where a level lies outside the stack's gap, one of its charges is only metastable, and may lie several eV over a form that gives its carrier to the bands. A layer's band edges are calculated apart, in the same functional on a k-mesh, and lined up by the potential at its inner atoms. They are the bulk material's, and lack a thin layer's confinement, though a monolayer's are those of the lone sheet. A crystal's have r²SCAN's shift from spin–orbit coupling, which nothing else has, and a glass's lie in the tails of its bands. Against 10 measured levels of dangling bonds at Si and SiC under SiO₂, HSE06 was 0.58 eV off on average (28% of the gap). That failed our check, as it did no better between like cases than predicting no change. On Si its +1/0 levels were on average 0.31 eV too low (28%), and its 0/−1 levels 0.13 eV too high (12%). On SiC those of a C adatom over a second-layer C, which may not be the measured centre, were 2.01 eV too high (62%). Against 46 measured levels of main-group defects in bulk crystals, placed in the middle of such stacks' channels, HSE06 gave a value for 43, and was 0.13 eV off on average (7% of the gap). That missed our marks, but beat predicting no change between like cases. Against 24 measured levels of transition metals placed likewise, HSE06 was 0.18 eV off on average (13% of the gap). That passed our check. Against 7 measured valence offsets of heterojunctions, HSE06 was 0.12 eV off on average (23% of their size). That missed our marks, but beat predicting no change between like cases. HSE06's isotropic hyperfine couplings were a median of 22% from 9 measured ones. That missed our marks, but beat predicting no change between like cases."], "members": [{"member": "in charge +1, 8.3 Å into the Si₀.₇₅Ge₀.₂₅ from interface 1, the (001) interface of Si₀.₇₅Ge₀.₂₅ under Si; in charge 0, 8.3 Å into the Si₀.₇₅Ge₀.₂₅ from interface 1, the (001) interface of Si₀.₇₅Ge₀.₂₅ under Si (started beside Si66)", "note": "In HSE06 these two charges are never the lowest together.", "HSE06": 0.71, "HISS": 0.95, "TASK": 0.54, "r²SCAN": 0.41}, {"member": "in charge +1, 4.3 Å into the Si₀.₇₅Ge₀.₂₅ from interface 1, the (001) interface of Si₀.₇₅Ge₀.₂₅ under Si; in charge 0, 4.1 Å into the Si₀.₇₅Ge₀.₂₅ from interface 1, the (001) interface of Si₀.₇₅Ge₀.₂₅ under Si (started beside Si97)", "note": "In HSE06 these two charges are never the lowest together. In charge +1 the atoms ended in different forms in HSE06 and r²SCAN, so part of their difference is one of structure.", "HSE06": 0.67, "HISS": 0.9, "TASK": 0.5, "r²SCAN": 0.37}, {"member": "in charge +1, 2.7 Å into the Si₀.₇₅Ge₀.₂₅ from interface 1, the (001) interface of Si₀.₇₅Ge₀.₂₅ under Si; in charge 0, 1.3 Å into the Si₀.₇₅Ge₀.₂₅ from interface 1, the (001) interface of Si₀.₇₅Ge₀.₂₅ under Si (started beside Si117)", "note": "In HSE06 these two charges are never the lowest together. In charge +1 the atoms ended in different forms in HSE06 and r²SCAN, so part of their difference is one of structure.", "HSE06": 0.69, "HISS": 0.94, "TASK": 0.51, "r²SCAN": 0.39}, {"member": "in charge +1, 1.3 Å into the Si from interface 1, the (001) interface of Si₀.₇₅Ge₀.₂₅ under Si; in charge 0, 1.3 Å into the Si from interface 1, the (001) interface of Si₀.₇₅Ge₀.₂₅ under Si (started beside Si125)", "note": "In HSE06 these two charges are never the lowest together.", "HSE06": 0.67, "HISS": 0.9, "TASK": 0.48, "r²SCAN": 0.37}, {"member": "in charge +1, 2.7 Å into the Si from interface 1, the (001) interface of Si₀.₇₅Ge₀.₂₅ under Si; in charge 0, 4.1 Å into the Si from interface 1, the (001) interface of Si₀.₇₅Ge₀.₂₅ under Si (started beside Si145)", "note": "In HSE06 these two charges are never the lowest together.", "HSE06": 0.65, "HISS": 0.9, "TASK": 0.47, "r²SCAN": 0.35}, {"member": "in charge +1, 6.8 Å into the Si from interface 1, the (001) interface of Si₀.₇₅Ge₀.₂₅ under Si; in charge 0, 6.8 Å into the Si from interface 1, the (001) interface of Si₀.₇₅Ge₀.₂₅ under Si (started beside Si180)", "note": "In HSE06 these two charges are never the lowest together.", "HSE06": 0.66, "HISS": 0.9, "TASK": 0.48, "r²SCAN": 0.36}], "agreement": {"margin": 0.05, "HISS against HSE06": {"on_each_member's_sign": {"agree": 6, "disagree": 0}, "on_each_pair's_order": {"agree": 0, "disagree": 0, "too_close_to_tell": 15}, "mean_difference": 0.24, "mean_absolute_difference_as_percent_of_the_mean_size": 35.6, "mean_absolute_difference_in_changes_between_members_as_percent_of_their_mean_size": null}, "TASK against HSE06": {"on_each_member's_sign": {"agree": 6, "disagree": 0}, "on_each_pair's_order": {"agree": 1, "disagree": 0, "too_close_to_tell": 14}, "mean_difference": -0.178, "mean_absolute_difference_as_percent_of_the_mean_size": 26.4, "mean_absolute_difference_in_changes_between_members_as_percent_of_their_mean_size": null}, "r²SCAN against HSE06": {"on_each_member's_sign": {"agree": 6, "disagree": 0}, "on_each_pair's_order": {"agree": 1, "disagree": 0, "too_close_to_tell": 14}, "mean_difference": -0.3, "mean_absolute_difference_as_percent_of_the_mean_size": 44.4, "mean_absolute_difference_in_changes_between_members_as_percent_of_their_mean_size": null}}}, {"quantity": "the formation energy of charge +1, in eV, with atoms exchanged with their elements and the Fermi level at the valence edge of Si₀.₇₅Ge₀.₂₅", "methods_and_checks": ["Plane-wave PAW DFT, with waves that fade out about a cutoff of 510 eV and end at 561, the one k-point (¼, ¼, ¼) and 0.01 eV of Gaussian smearing. The meta-GGA r²SCAN and the screened hybrid HSE06 each relaxed all the atoms, at a fixed lattice. Each cell is a periodic stack of 200 to 350 atoms or so, and a charge's images are corrected for in a model of layered dielectrics. Each charge has the lowest form that a search found near that site with the charge kept at the defect. Where a level lies outside the stack's gap, one of its charges is only metastable, and may lie several eV over a form that gives its carrier to the bands. A layer's band edges are calculated apart, in the same functional on a k-mesh, and lined up by the potential at its inner atoms. They are the bulk material's, and lack a thin layer's confinement, though a monolayer's are those of the lone sheet. A crystal's have r²SCAN's shift from spin–orbit coupling, which nothing else has, and a glass's lie in the tails of its bands. Against 10 measured levels of dangling bonds at Si and SiC under SiO₂, HSE06 was 0.58 eV off on average (28% of the gap). That failed our check, as it did no better between like cases than predicting no change. On Si its +1/0 levels were on average 0.31 eV too low (28%), and its 0/−1 levels 0.13 eV too high (12%). On SiC those of a C adatom over a second-layer C, which may not be the measured centre, were 2.01 eV too high (62%). Against 46 measured levels of main-group defects in bulk crystals, placed in the middle of such stacks' channels, HSE06 gave a value for 43, and was 0.13 eV off on average (7% of the gap). That missed our marks, but beat predicting no change between like cases. Against 24 measured levels of transition metals placed likewise, HSE06 was 0.18 eV off on average (13% of the gap). That passed our check. Against 7 measured valence offsets of heterojunctions, HSE06 was 0.12 eV off on average (23% of their size). That missed our marks, but beat predicting no change between like cases. HSE06's isotropic hyperfine couplings were a median of 22% from 9 measured ones. That missed our marks, but beat predicting no change between like cases."], "members": [{"member": "8.3 Å into the Si₀.₇₅Ge₀.₂₅ from interface 1, the (001) interface of Si₀.₇₅Ge₀.₂₅ under Si (started beside Si66)", "HSE06": 1.1, "HISS": 0.94, "r²SCAN": 1.29}, {"member": "4.3 Å into the Si₀.₇₅Ge₀.₂₅ from interface 1, the (001) interface of Si₀.₇₅Ge₀.₂₅ under Si (started beside Si97)", "note": "In charge +1 the atoms ended in different forms in HSE06 and r²SCAN, so part of their difference is one of structure.", "HSE06": 1.1, "HISS": 0.96, "r²SCAN": 1.29}, {"member": "2.7 Å into the Si₀.₇₅Ge₀.₂₅ from interface 1, the (001) interface of Si₀.₇₅Ge₀.₂₅ under Si (started beside Si117)", "note": "In charge +1 the atoms ended in different forms in HSE06 and r²SCAN, so part of their difference is one of structure.", "HSE06": 1.12, "HISS": 0.96, "r²SCAN": 1.32}, {"member": "1.3 Å into the Si from interface 1, the (001) interface of Si₀.₇₅Ge₀.₂₅ under Si (started beside Si125)", "HSE06": 1.11, "HISS": 0.95, "r²SCAN": 1.3}, {"member": "2.7 Å into the Si from interface 1, the (001) interface of Si₀.₇₅Ge₀.₂₅ under Si (started beside Si145)", "HSE06": 1.13, "HISS": 0.97, "r²SCAN": 1.32}, {"member": "6.8 Å into the Si from interface 1, the (001) interface of Si₀.₇₅Ge₀.₂₅ under Si (started beside Si180)", "HSE06": 1.13, "HISS": 0.97, "r²SCAN": 1.32}], "agreement": {"margin": 0.05, "all methods": {"on_each_member's_sign": {"agree": 6, "disagree": 0}, "on_each_pair's_order": {"agree": 0, "disagree": 0, "too_close_to_tell": 15}}, "HISS against HSE06": {"on_each_member's_sign": {"agree": 6, "disagree": 0}, "on_each_pair's_order": {"agree": 0, "disagree": 0, "too_close_to_tell": 15}, "mean_difference": -0.157, "mean_absolute_difference_as_percent_of_the_mean_size": 14.1, "mean_absolute_difference_in_changes_between_members_as_percent_of_their_mean_size": null}, "r²SCAN against HSE06": {"on_each_member's_sign": {"agree": 6, "disagree": 0}, "on_each_pair's_order": {"agree": 0, "disagree": 0, "too_close_to_tell": 15}, "mean_difference": 0.192, "mean_absolute_difference_as_percent_of_the_mean_size": 17.2, "mean_absolute_difference_in_changes_between_members_as_percent_of_their_mean_size": null}}}]}